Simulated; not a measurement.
{"formula": "Ni5Al", "space_group": "Cmmm", "property": "electric field gradients and quadrupole couplings", "method": {"name": "r²SCAN", "program": "our DFT code", "known_error": "In our tests on 74 crystals, none a known magnet or with a U, 83 quadrupole couplings lay typically 10% from the measured ones, but small ones can be far off, and in four salts with nearly degenerate d orbitals Fe's Mössbauer splittings were mostly 1.6 to 3 times too large."}, "notes": ["The gradients are for atoms at rest. Vzz is the tensor's principal value of largest size. A coupling is the size of eQVzz/h, for the isotope's tabulated quadrupole moment Q (Stone, IAEA, INDC(NDS)-0833, 2021). A site's number counts its element's sites in the structure's order.", "The gradients are those of the magnetic state, whose order, uneven filling of the orbitals or slight distortion can give a site a gradient or an asymmetry that the structure's symmetry forbids. Where it makes a site's atoms differ, the largest is given. An NQR line leaves out the hyperfine field of that order, which would split it.", "The remaining notes are on the crystal's structure and ground state.", "r²SCAN can give a metal moments that are too large, or that the real one lacks, and can choose the wrong order."], "caution": "Some of these results are doubtful; see the notes after them.", "values": {"sites": {"Ni1": {"Vzz_1e21_V_per_m2": 0.84, "asymmetry": 0.48, "isotope": "61Ni", "quadrupole_coupling_size_MHz": 3.28, "highest_NQR_line_MHz": 1.7}, "Ni2": {"Vzz_1e21_V_per_m2": 0.26, "asymmetry": 0.47, "isotope": "61Ni", "quadrupole_coupling_size_MHz": 1.02, "highest_NQR_line_MHz": 0.529}, "Ni3": {"Vzz_1e21_V_per_m2": -0.61, "asymmetry": 0.58, "isotope": "61Ni", "quadrupole_coupling_size_MHz": 2.38, "highest_NQR_line_MHz": 1.26}, "Al": {"Vzz_1e21_V_per_m2": -0.18, "asymmetry": 0.53, "Vzz_axis": "along b", "isotope": "27Al", "quadrupole_coupling_size_MHz": 0.654, "highest_NQR_line_MHz": 0.187}}}, "structure": {"cell": {"a": 3.527, "b": 10.493, "c": 3.506}, "sites": [["Ni", "2a", 0, 0, 0], ["Ni", "4i", 0, 0.3309, 0], ["Ni", "4j", 0, 0.1672, 0.5], ["Al", "2c", 0.5, 0, 0.5]], "relaxed_in": "r²SCAN", "starting_structure": "a calculated one from the Alexandria database"}, "ground_state": {"method": "r²SCAN", "program": "our DFT code", "energy_above_hull_meV_per_atom": 17, "magnetic_order": "ferromagnetic"}, "notes_on_the_results": {"notes": ["By Löwdin's projections, Al's p orbital along the axis of Vzz holds 0.92 electrons, and the two across it 0.86 each on average. These counts move charge from anions to cations, so they compare only between sites with like neighbours, and to about 0.03 electron. In our tests an imbalance of under 0.2 electron followed the gradient poorly.", "The gradient at Ni1, Ni2 and Ni3 is less sure than the known error says. In our repeats of gradients over 0.3 × 10²¹ V/m² that passed our other checks, our DFT code's and VASP's sizes differed by over a quarter at 17 of 48 sites of Ni and 12 of 44 of Ir, against 4% of all others.", "At Ni1, Ni2 and Ni3, a coarser mesh of k-points may change the gradient by up to a quarter, or by 0.04 × 10²¹ V/m² where it is small.", "The remaining notes are on the crystal's structure and ground state.", "Learned potentials relaxed some other structures of this formula and put them higher, and DFT didn't calculate them, so one may still be lower."]}, "run_times": {"this_property": ["Our DFT code, r²SCAN single point with electric field gradients, 2 runs (6 atoms, spin-polarised): 51 s (2,808 k-points) and 80 s (6,144 k-points) on 16 vCPUs.", "Our DFT code, r²SCAN single point (6 atoms, 1,344 k-points, spin-polarised): 77 s on 4 vCPUs (AMD EPYC).", "Together these used 40 vCPU-minutes."]}}